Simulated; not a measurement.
{"formula": "Ga2S3", "space_group": "Imm2", "property": "point defect", "of": {"defect": "Sn on Ga's site"}, "method": {"name": "r²SCAN supercell at one k-point, searched from several starting structures in PBEsol, corrected for its size, and set against HSE06's band edges", "program": "VASP 6.6.1, with our DFT code for the band edges and the permittivity, and pydefect 0.10.1 for the correction"}, "notes": ["Charges from +1 to −1 were calculated, in a supercell of 50 atoms whose images lie 11.1 Å apart. There, at one mean-value k-point, away from Γ, VASP relaxed nine defect structures with PBEsol, and then, with r²SCAN, the best at each charge that the defect held. A relaxation stops, often at its first step in the second functional, once it is predicted to gain under 4 meV more in the first or 8 meV in the second, and that gain is counted. One that runs out of steps may have up to 50 meV left. The size correction (after Kumagai and Oba) uses a static permittivity of 7.8 to 11.1 by axis.", "The remaining notes are on the crystal's structure and ground state.", "The gap in r²SCAN is typically 20 to 30% too narrow, by our tests."], "caution": "Some of these results are doubtful; see the notes after them.", "structure": {"cell": {"a": 3.677, "b": 11.139, "c": 5.365}, "sites": [["Ga", "4d", 0, 0.1592, 0], ["S", "2a", 0, 0, 0.2434], ["S", "4d", 0, 0.3337, 0.236]], "relaxed_in": "r²SCAN", "starting_structure": "a calculated one from the Alexandria database"}, "values": {"host_band_gap_eV": 2.58, "stable_charges": [1, 0, -1], "transition_levels": [{"charges": "+1/0", "above_valence_band_eV": 1.45, "below_conduction_band_eV": 1.14}, {"charges": "0/-1", "above_valence_band_eV": 1.47, "below_conduction_band_eV": 1.11}], "formation_energy_with_fermi_level_at_valence_band_top_eV": {"+1": -0.02, "0": 1.43, "-1": 2.9}, "formation_energy_with_fermi_level_in_mid_gap_eV": 1.27, "growth_for_these_energies": {"favours_the_defect": "most", "chemical_potentials_from_elements_at_0_K_eV": {"Sn": -0.97, "Ga": -1.65}, "in_equilibrium_with": ["solid SnS₂ from the Materials Project", "solid Ga₄SnS₇"]}, "unpaired_electrons": {"+1": 0, "0": 1, "-1": 0}, "capture_of_a_carrier": {"charge_before": 0, "captures": "hole", "zero_phonon_line_eV": 1.45, "relaxation_energy_eV": 0.86, "mean_phonon_energy_meV": 28, "huang_rhys_factor": 31.2, "classical_barrier_to_nonradiative_capture_eV": 0.1, "emission_peak_if_radiative_eV": 0.59, "emission_width_at_300_K_eV": 0.52}}, "ground_state": {"method": "r²SCAN", "program": "our DFT code", "energy_above_hull_meV_per_atom": 0, "magnetic_order": "none"}, "notes_on_the_results": {"notes": ["Aligned by the mean electrostatic potential, HSE06's valence-band top lies 0.43 eV below r²SCAN's, and its conduction-band bottom 0.20 eV above r²SCAN's, whose gap is 1.95 eV with the supercell's settings. Unless it is said below, a deep level stays put while those edges move, so its depth changes by that edge's shift.", "At a charge of +1, it has 4 S at 2.34 to 2.44 Å, where Ga had 4 S at 2.20 to 2.32 Å. At a charge of 0, with one unpaired electron and 85% of the atoms' spin on one Sn and three S, it has 4 S at 2.46 to 2.66 Å, where Ga had 4 S at 2.20 to 2.32 Å, and lies 0.3 Å off the site. At a charge of −1, it has 4 S at 2.51 to 2.87 Å, where Ga had 4 S at 2.20 to 2.32 Å, and lies 0.8 Å off the site, and one S atom has moved 0.7 Å away from the defect's site.", "At a charge of 0 the defect can capture a hole from the valence-band top, which frees 1.45 eV. The atoms then move, by 5.5 amu^½ Å in mass-weighted distance, and give 0.86 eV to phonons, so the emission peaks at 0.59 eV. Of that relaxation, 0.11 eV is the correction for the cell's size, mostly for the ions' polarisation beyond it. The motion and its forces are only those within the cell. By the forces that set off that motion, the phonons' mean energy is 28 meV, and so the Huang–Rhys factor is 31. That makes the band 0.36 eV wide at half its height in the cold, and 0.52 eV at 300 K. The two states' parabolas cross 0.10 eV up, which is the classical barrier to capture without light. Any error in HSE06's gap passes into these energies. Stiff modes rule the phonons' mean energy, so the Huang–Rhys factor is a lower bound. In our tests in GaN, this method's emission peaks were 0.15 to 0.9 eV too low.", "With the Fermi level less than 0.02 eV above the valence-band top its energy is below zero, so it would form until it had pushed the Fermi level back.", "The charge 0 is stable by only 0.01 eV, which is within this method's error, so it may not be stable at all. Only the nearest neighbours are listed, so longer bonds may be left out. HSE06 often makes so wide a gap too narrow, by a few tenths of an eV or, in the widest, by over 2 eV, so levels may lie further from one edge or both than is given, and one just inside the true gap may be missed. The edges' error also passes into the formation energies of charged states, and of those with a shallow or localised carrier.", "Another form of this crystal is 3 meV per atom lower, so this one may be unstable to a distortion that this supercell can't hold."], "on_the_method": {"known_error": "Twenty donors' levels were 0.15 eV from measured ones on average, but the seven deeper than 0.1 eV were 0.4 off and the worst 1.4; formation energies were 0.5 eV off for Schottky and Frenkel pairs, nearly all in halides, and a like calculation of neutral oxygen vacancies was 0.8 eV off."}}, "run_times": {"this_property": ["Our DFT code, r²SCAN single point (5 atoms, 72 k-points): 5 s on 4 vCPUs (AMD EPYC).", "Our DFT code, HSE06 single point with band energies (5 atoms, 72 k-points, bands at 2 k-points): 21 s on 16 vCPUs (AMD EPYC).", "Our DFT code, r²SCAN single point with band energies (5 atoms, 243 k-points, bands at 4 k-points): 7 s on 4 vCPUs (AMD EPYC).", "Our DFT code, r²SCAN DFPT Γ-point phonons, permittivity and Born charges with their ground state (5 atoms, 128 k-points, further k-points of its own for the field's response): 19 s on 16 vCPUs (AMD EPYC).", "pydefect, finite-size charge corrections, 10 runs: 2 to 3 s each on 4 vCPUs (AMD EPYC), summing to 21 s.", "Its runs, timed or not, include those on the perfect crystal, and any on an element, but not those behind its hull of competing phases."]}}